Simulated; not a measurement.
{"formula": "Ba5HfN4F2", "space_group": "Amm2", "property": "phonon spectrum", "method": {"name": "harmonic phonons by finite displacements in r²SCAN", "program": "Our DFT code for the forces and phonopy 4.13 for the interpolation, with our own scripts for the force constants and sums", "known_error": "In our tests of r²SCAN, 11 of 136 crystals with a measured structure had an imaginary mode, and in 7 crystals whose lowest mode was at 20i to 73i cm⁻¹, VASP's lay within 9 cm⁻¹ of it."}, "notes": ["The force constants are from frozen waves at 6 distinct wavevectors, on a superlattice that is at least 12 Å across.", "The LO–TO splitting is from Born charges and ε∞ found by perturbation theory in our DFT code with r²SCAN.", "The optical frequencies at Γ are without the shift of the longitudinal modes.", "The zone's boundary is listed only where a wave doubles the cell.", "The dispersion's lines are in the reciprocal axes of the conventional cell, and run from Γ up to the wave that doubles the primitive cell. A point with * is interpolated, which is least sure for the lowest branches, and can make a real mode imaginary. At ζ = 0 the longitudinal modes have their shift for that direction.", "A negative frequency is an imaginary one.", "Wavevectors q are in the reciprocal axes of the conventional cell. After ≡ comes the shortest equivalent one.", "The values leave out spin–orbit coupling.", "The remaining notes are on the crystal's structure and ground state.", "The gap in r²SCAN is typically 20 to 30% too narrow, by our tests."], "caution": "Some of these results are doubtful; see the notes after them.", "structure": {"cell": {"a": 7.793, "b": 10.548, "c": 6.421}, "sites": [["Ba", "2a", 0, 0, 0], ["Ba", "8f", 0.2791, 0.1803, 0.4905], ["Hf", "2b", 0.5, 0, 0.0134], ["N", "4c", 0.2825, 0, 0.2024], ["N", "4e", 0.5, 0.1596, 0.8236], ["F", "4d", 0, 0.2124, 0.7636]], "relaxed_in": "r²SCAN", "starting_structure": "a calculated one from the Alexandria database"}, "values": {"has_imaginary_modes": true, "most_imaginary_frequency_cm-1": -35, "most_imaginary_at": "q = (1/2, 0, 1) ≡ (1/2, 1, 0)", "highest_frequency_cm-1": 669, "optical_frequencies_at_gamma_cm-1": [55, 61, 74, 76, 85, 98, 102, 107, 115, 116, 135, 137, 138, 139, 144, 150, 163, 172, 198, 199, 199, 209, 281, 287, 297, 334, 342, 372, 405, 490, 500, 503, 654], "highest_longitudinal_frequency_at_gamma_cm-1": 655, "frequencies_at_zone_boundary_cm-1": {"q = (1/2, 0, 1) ≡ (1/2, 1, 0)": [-35, 41, 48, 50, 60, 64, 67, 76, 90, 92, 99, 100, 112, 126, 130, 136, 144, 145, 155, 183, 184, 200, 203, 212, 218, 238, 267, 335, 337, 391, 416, 419, 490, 514, 537, 669], "q = (0, 0, 1) ≡ (0, 1, 0)": [-9, 24, 43, 48, 52, 62, 68, 68, 76, 76, 99, 114, 117, 120, 123, 139, 147, 148, 154, 185, 187, 199, 199, 211, 215, 239, 244, 327, 339, 392, 410, 438, 476, 512, 546, 669], "q = (1/2, 1/2, 1/2)": [26, 47, 61, 62, 68, 68, 77, 83, 91, 96, 102, 104, 117, 121, 132, 136, 136, 152, 159, 163, 185, 198, 205, 205, 248, 266, 300, 315, 315, 368, 379, 416, 514, 516, 534, 660], "q = (0, 1/2, 1/2)": [29, 48, 48, 59, 60, 63, 68, 82, 88, 92, 97, 108, 114, 124, 127, 146, 148, 154, 162, 167, 186, 200, 204, 211, 241, 248, 275, 310, 328, 364, 377, 440, 482, 518, 550, 661], "q = (1/2, 0, 0)": [33, 37, 41, 45, 65, 74, 91, 97, 98, 106, 110, 111, 121, 130, 133, 136, 139, 146, 153, 167, 172, 197, 200, 221, 235, 287, 297, 321, 341, 359, 368, 384, 500, 501, 557, 654]}, "dispersion_cm-1": {"(ζ, 0, 0)": {"ζ = 0": [0, 0, 0, 55, 61, 74, 77, 85, 98, 102, 107, 115, 116, 135, 137, 138, 139, 150, 158, 163, 172, 198, 199, 209, 215, 287, 297, 334, 339, 342, 372, 405, 500, 503, 557, 654], "ζ = 1/4*": [19, 20, 40, 53, 60, 68, 86, 93, 99, 106, 107, 114, 119, 134, 135, 136, 138, 147, 157, 165, 172, 196, 201, 214, 225, 287, 297, 328, 341, 347, 370, 397, 500, 502, 557, 654], "ζ = 1/2": [33, 37, 41, 45, 65, 74, 91, 97, 98, 106, 110, 111, 121, 130, 133, 136, 139, 146, 153, 167, 172, 197, 200, 221, 235, 287, 297, 321, 341, 359, 368, 384, 500, 501, 557, 654]}, "(0, ζ, 0)": {"ζ = 0": [0, 0, 0, 55, 61, 74, 76, 86, 98, 102, 107, 115, 116, 135, 137, 139, 144, 150, 151, 172, 177, 198, 199, 204, 209, 281, 297, 319, 342, 363, 372, 405, 490, 503, 570, 654], "ζ = 1/2*": [26, 26, 45, 48, 56, 66, 69, 71, 80, 92, 101, 113, 120, 122, 133, 141, 144, 145, 156, 176, 185, 199, 200, 209, 210, 266, 277, 311, 337, 384, 391, 420, 483, 509, 552, 666], "ζ = 1": [-9, 24, 43, 48, 52, 62, 68, 68, 76, 76, 99, 114, 117, 120, 123, 139, 147, 148, 154, 185, 187, 199, 199, 211, 215, 239, 244, 327, 339, 392, 410, 438, 476, 512, 546, 669]}, "(0, 0, ζ)": {"ζ = 0": [0, 0, 0, 55, 61, 74, 76, 85, 99, 102, 107, 116, 117, 137, 138, 139, 144, 146, 163, 163, 189, 198, 199, 199, 209, 281, 287, 297, 334, 353, 372, 446, 490, 500, 564, 655], "ζ = 1/2*": [16, 36, 43, 61, 63, 64, 70, 85, 91, 94, 97, 102, 107, 122, 137, 148, 149, 151, 164, 167, 193, 200, 204, 205, 233, 246, 258, 326, 352, 358, 358, 444, 482, 523, 548, 658], "ζ = 1": [-9, 24, 43, 48, 52, 62, 68, 68, 76, 76, 99, 114, 117, 120, 123, 139, 147, 148, 154, 185, 187, 199, 199, 211, 215, 239, 244, 327, 339, 392, 410, 438, 476, 512, 546, 669]}}, "density_of_states": {"bin_width_cm-1": 40, "percent_of_modes": [4, 16, 16, 15, 9, 8, 5, 3, 5, 5, 3, 0, 5, 3, 0, 0, 3], "percent_imaginary": 0.5}, "mean_frequency_cm-1": null, "zero_point_energy_meV_per_atom": null, "vibrational_entropy_J_per_K_mol_atoms": null, "isochoric_heat_capacity_J_per_K_mol_atoms": null}, "ground_state": {"method": "r²SCAN", "program": "our DFT code", "energy_above_hull_meV_per_atom": 36, "magnetic_order": "none"}, "notes_on_the_results": {"notes": ["There are imaginary modes at 2 of the 6 wavevectors that were calculated. The lowest calculated mode is 35i cm⁻¹ at q = (1/2, 0, 1) ≡ (1/2, 1, 0). It has 78% of its kinetic energy on Ba and 18% on F, and moves the atoms mostly along b. F moves furthest. So the crystal would distort at 0 K, unless zero-point motion prevents it. Heat can make such a structure stable, which harmonic phonons can't show.", "The sums over the modes don't count as values, since they need every mode to be real. With every imaginary mode, which is 0.5% of all, taken as a real one of the same size, the sums over the zone give a mean frequency of 210 cm⁻¹, a zero-point energy of 39.1 meV per atom, and at 298 K an entropy of 33.6 and a heat capacity of 22.2 J/(K·mol of atoms). The lowest gap in the spectrum runs from 446 to 476 cm⁻¹."]}, "run_times": {"this_property": ["Our DFT code, r²SCAN single point (12 atoms, 128 k-points): 33 s on 4 vCPUs (Intel Xeon).", "Our DFT code, r²SCAN single point, 92 runs: from 13 s (12 atoms, 128 k-points) to 61 s (24 atoms, 64 k-points) on 16 vCPUs (Intel Xeon), summing to 50 min.", "Our DFT code, r²SCAN DFPT permittivity and Born charges with their ground state (12 atoms, 96 k-points, further k-points of its own for the field's response): 45 s on 16 vCPUs (Intel Xeon).", "phonopy, phonon spectrum and thermal properties from given force constants (12 atoms): 4 s on 4 vCPUs (Intel Xeon).", "phonopy, phonon density of states from given force constants (12 atoms): 2 s on 4 vCPUs (Intel Xeon).", "phonopy, phonon dispersion from given force constants (12 atoms): 1 s on 4 vCPUs (Intel Xeon).", "Together these used 14 vCPU-hours."]}}